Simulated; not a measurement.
{"formula": "Ca3La3Ni4", "space_group": "Amm2", "property": "optical response and colour of a metal", "method": {"name": "r²SCAN", "program": "dft", "known_error": "In our tests on 21 metals, its reflectance near 633 nm missed the measured one by 4 percentage points in the median, but by 19 to 28 in copper, TiN and AuAl₂, and in an earlier test by 38 in VN."}, "notes": ["The spectrum is that of independent particles, without local fields or spin–orbit coupling. The free electrons' damping isn't calculated, but taken as 0.1 eV. The transitions between bands are smeared by 0.1 eV, and their lifetimes, which would smooth peaks and dips, are left out.", "A reflectance is a flat surface's at normal incidence, and the colour is that of its mirror reflection in daylight. They and ε are means over polarisations. The film is free-standing and has that mean ε, and the sunlight is AM1.5G. The sphere is far smaller than the wavelength, and a value for a range is a mean over photon energy.", "r²SCAN misplaces the f levels of La, so the transitions from or to them are unreliable.", "The lowest plasmon is taken as the first energy at which ε₁ rises through zero with an ε₂ under 2, or under 5 if that zero is sharp. The strongest peak of energy loss can lie far higher. Over 8 eV ε₁ often grazes zero, so the plasmon can be many eV wide, and another zero could have counted. Its energy hasn't been tested against measurement."], "structure": {"cell": {"a": 4.097, "b": 10.763, "c": 11.307}, "sites": [["Ca", "2a", 0, 0, 0], ["Ca", "4e", 0.5, 0.2454, 0.0831], ["La", "2a", 0, 0, 0.6774], ["La", "4d", 0, 0.1655, 0.3338], ["Ni", "2b", 0.5, 0, 0.2306], ["Ni", "2b", 0.5, 0, 0.4475], ["Ni", "4e", 0.5, 0.1137, 0.8263]], "relaxed_in": "r²SCAN", "starting_structure": "a guess, made by putting other elements into a known structure and scaling its cell"}, "values": {"unscreened_plasma_energy_of_free_electrons_eV": 2.09, "least_unscreened_plasma_energy_over_polarisations_eV": 1.89, "polarisation_of_plasmon_and_onset": "along a", "lowest_plasmon_eV": 10.6, "interband_onset_eV": null, "reflectance_percent": {"450 nm": 54, "550 nm": 58, "633 nm": 58, "650 nm": 58}, "permittivity_at_633_nm": {"ε1": -4.6, "ε2": 19}, "interband_ε2": {"0.5 eV": 73, "0.75 eV": 49, "1 eV": 39, "1.25 eV": 31, "1.5 eV": 25, "2 eV": 19, "3 eV": 11, "5 eV": 3.4}, "plasmonic_quality_−ε1/ε2_at_633_nm": 0.24, "colour_CIELAB": {"L*": 80, "a*": -2, "b*": 3, "C*": 3}, "sunlight_absorbed_by_an_opaque_piece_percent": 40, "daylight_through_a_10_nm_film_percent": 25, "width_of_hyperbolic_range_eV": 0.0, "absorption_of_a_small_sphere_in_water_um2_per_um3": {"400 to 700 nm": 19, "700 to 1350 nm": 5.3}, "mean_interband_ε2_from_800_to_2500_nm": 40}, "ground_state": {"method": "r²SCAN", "program": "dft", "energy_above_hull_meV_per_atom": 79, "magnetic_order": "none"}, "notes_on_the_results": {"notes": ["The free electrons' plasma energy is 2.09 eV (2.3 along a, 2.1 along b and 1.9 along c). The plasmon is given for light polarised along a, where the crystal conducts best. That polarisation's ε₁ first rises through zero at 0.20 eV, but with an ε₂ of 145 that is too damped to count as a plasmon. The lowest zero that is sharp, or has little loss, is the plasmon at 10.60 eV.", "For light polarised along a, the ε₂ of the transitions between bands is already over 1 at 0.3 eV, the lowest energy that is looked at, so no onset is given. A clear window, in which it stays under 1 just above the plasmon, is looked for only where the plasmon lies under 5 eV.", "At 633 nm, depending on the polarisation, it reflects 61% along a, 58% along b and 55% along c, a contrast of 7 points by the unrounded values.", "The absorption of a small sphere of it in water has no strong, clear peak between 0.5 and 5 eV, but rises to 141 μm² per μm³ by 5 eV. The sphere's plasmon needs ε₁ near −3.5 and a small ε₂.", "From 0.62 eV to 1.26 eV, ε₁ is negative for one polarisation and positive for another, and that is the widest of several such stretches. But to count as hyperbolic it has to be larger in size than ε₂ in both, and no such range is 0.05 eV wide. Within that stretch it comes nearest at 0.92 eV, where ε is 4.1 + 39i along a, −0.11 + 49i along b and −9.7 + 38i along c."]}, "run_times": {"this_property": ["r²SCAN single point with independent-particle optics (10 atoms, 224 k-points, 112-point k-mesh for the optics, 210 bands, k·p interpolation between the k-points): 2.9 min on 4 vCPUs (AMD EPYC)."]}}